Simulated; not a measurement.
{"material": "A free film of monoclinic (P2₁/c) ZrO2 with (-101) faces, 8 layers of cations thick, at its crystal's own lattice, with 3 × (H2O taken up) on each face of the cell", "series": ["A free film of monoclinic (P2₁/c) ZrO2 with (-101) faces, 8 layers of cations thick, at its crystal's own lattice, with both faces ended alike. What changes is the ending.", "A free film of a compound in the phase monoclinic (P2₁/c) with (-101) faces, 8 layers of cations thick, at its crystal's own lattice, with 3 × (H2O taken up) on each face of the cell. What changes is the compound.", "A free film of ZrO2 with faces that come from the fluorite cube's {110}, 8 layers of cations thick, at its crystal's own lattice, with 3 × (H2O taken up) on each face of the cell. What changes is the phase and its face.", "A free film of monoclinic (P2₁/c) ZrO2 with (-101) faces, 8 layers of cations thick, at its crystal's own lattice, with n × (H2O taken up) on each face of the cell. What changes is the number n."], "method": "Plane-wave PAW DFT in VASP 6.6.1, with static nuclei and a 600 eV cutoff, on a neutral periodic film of Zr16O38H12 with 14 Å of vacuum and a dipole correction. It was cut from the crystal's r²SCAN+rVV10 structure (indexed on a cell of 5.130, 5.234 and 5.291 Å at 90.0°, 99.1° and 90.0°), with a face of 5.234 × 6.760 Å at 90.0°. Energies are on a 2×1 k-mesh that is shifted off Γ. Levels are on a 2×2 one with Γ, which can miss a band's edge, and so are HSE06's energies, as differences from r²SCAN+rVV10's. One-shot HSE06 is HSE06's energy and levels on r²SCAN+rVV10's orbitals, without self-consistency. There is no vibrational energy, substrate or electrode. The learned potential PET-MAD, with an electrostatic term of ours, relaxed 681 arrangements of a face on 1 cut of the crystal, with the inside held, and then 48 whole films. It also relaxed 3 starts made from the forms that like films take at another thickness or strain, in a smaller cell or in a like compound. With steps from PET-MAD, r²SCAN+rVV10 relaxed 4 structures, and this is the lowest that keeps the phase. The others ended +0.07, +0.09 and +0.10 eV from it. No larger cell was searched, and no other phase unless this film or a like one fell into it. Every atom was free, with no symmetry. The other functionals' values are single points on that structure and on its crystal's. By our own marks, a film keeps its phase if at most a twentieth of its middle layers' bonds break, as few are new, and as vectors they lie within 0.42 Å of the crystal's on average. A bond that moves by over 1.2 Å counts as broken.", "known_errors": ["r²SCAN+rVV10's adsorption energies of water, with no vibrations, against 10 heats measured on oxides' powders: 39% off on average (our mark is 25%), and 10 are too large in size; the changes between them are 59% off (mark 50%), and 26 of 33 go the right way. This missed our marks.", "r²SCAN+rVV10's adsorption energies of water and ammonia, with no vibrations, against 6 from thermal desorption off single faces of TiO2 and MgO: 24% off on average (our mark is 25%), and 5 are too large in size; the changes between them are 40% off (mark 50%), and 6 of 6 go the right way. This met our marks.", "r²SCAN+rVV10's surface energies with water, against 7 measured on powders: 62% off on average (our mark is 25%), and 0 are too large in size; the changes between them are 92% off (mark 50%), and 13 of 17 go the right way. This missed our marks.", "The crystals' ionisation energies in HSE06, one-shot or self-consistent, against 9 from photoemission on oxides and GaN: 7% off on average (our mark is 10%), and 3 are too large in size; the changes between them are 71% off (mark 50%), and 24 of 27 go the right way. This missed our marks.", "A search with twice the effort, from another seed, found a lower form, by over 0.02 J/m², in 3 of 34 films with an ending or moved ions that keep their phase. The largest gain was 0.09 J/m², or 8% of their mean surface energy.", "The records give the forms so found, but a film with no such start may have missed as much.", "With hydrogen on the faces, the levels depend on which of several nearly tied arrangements is lowest. In 33 of our first 94 watered films with several forms, those within 0.1 eV of each other differed by over 0.5 eV in the vacuum's step, and by up to 1.9 eV, or 30% of an ionisation energy.", "In PBEsol, Quantum ESPRESSO's energies for each area differ from VASP's by 1.1% on average, in 82 of our bare films.", "On average over the 319 of our bare ZrO2 films that had both, one-shot HSE06 differs from self-consistent HSE06 by 0.2% in the energy for each area, +0.05 eV (+0.6%) in the ionisation energy and +0.12 eV (+2.4%) in the gap."], "thickness_at_the_crystal's_density_nm": 1.59, "r²SCAN+rVV10_phase": "Of the 78 bonds that its middle has as cut, it has broken 0, and it has made 0 new. As vectors they lie 0.10 Å from the crystal's. The coordination there is 6.7. So it keeps its phase.", "energies": {"about": "The film's energy over that of its crystal and the gases, for the area of its two faces, so it's their mean. The cell takes up 6 H2O, as free molecules at 0 K.", "surface_energy_J_per_m2": {"r²SCAN+rVV10": -0.281, "r²SCAN": -0.324, "PBEsol": -0.365, "LDA": -0.667, "one-shot HSE06": -0.21}, "the_compound's_usual_phase": "monoclinic (P2₁/c)", "the_film's_energy_over_that_phase's_crystal_and_the_gases_meV_per_cation": {"r²SCAN+rVV10": -77.4, "r²SCAN": -89.5, "PBEsol": -100.6, "LDA": -184.0, "one-shot HSE06": -58.1}, "coverage": "8.48 × (H2O taken up) per nm²", "energy_of_the_change_from_the_bare_film_eV": {"for": "each (H2O taken up)", "r²SCAN+rVV10": -1.424, "r²SCAN": -1.317, "PBEsol": -1.256, "LDA": -1.607, "one-shot HSE06": -1.161, "methods_agree_on_the_sign": "yes"}}, "r²SCAN+rVV10_stress": {"about": "The film's stress beyond its crystal's, as the mean of its two faces. It's positive where a face would shrink, and x is along the cell's first axis.", "surface_stress_N_per_m": {"xx": 1.83, "yy": -0.79, "xy": 0.01}}, "levels_eV": {"the_top's_vacuum_over_the_bottom's": {"r²SCAN+rVV10": 0.0, "r²SCAN": 0.0, "PBEsol": 0.0, "LDA": 0.0}, "about_the_edges": "Against the vacuum beside each face. The film's own edges are its last filled and first empty levels, wherever in the film they lie. The crystal's edges are those of the bulk, placed by the mean potential at the middle layers' cations, so they leave out surface states and confinement.", "the_film's_own_edges": {"r²SCAN+rVV10": {"top": {"ionisation_energy": 6.46, "electron_affinity": 2.13}, "bottom": {"ionisation_energy": 6.46, "electron_affinity": 2.13}, "gap": 4.33}, "one-shot HSE06": {"top": {"ionisation_energy": 7.19, "electron_affinity": 1.68}, "bottom": {"ionisation_energy": 7.19, "electron_affinity": 1.68}, "gap": 5.51}}, "the_crystal's_edges": {"r²SCAN+rVV10": {"top": {"ionisation_energy": 6.4, "electron_affinity": 2.25}, "bottom": {"ionisation_energy": 6.4, "electron_affinity": 2.26}, "gap": 4.14}, "one-shot HSE06": {"top": {"ionisation_energy": 7.13, "electron_affinity": 1.82}, "bottom": {"ionisation_energy": 7.13, "electron_affinity": 1.82}, "gap": 5.31}}, "change_in_the_crystal's_ionisation_energy_from_the_bare_film_as_the_faces'_mean": {"r²SCAN+rVV10": -0.27, "one-shot HSE06": -0.28, "methods_agree_on_the_sign": "yes"}}, "r²SCAN+rVV10_structure": {"about": "Coordinations are Hoppe's effective ones, with their weighted bond lengths. An anion's charge is Bader's, with its hydrogens'. A face's anions are those down to 1.2 Å under its outer layer of cations.", "space_group_within_0.05_A": "P2_1", "its_cut_leaves_two_like_faces": true, "the_crystal": {"coordination": 6.7, "bond_A": 2.143, "bader_charge_e": 2.67, "anions": ["4 O on 3 cations at 2.10 Å, -1.31 e", "4 O on 4 cations at 2.21 Å, -1.36 e"]}, "layers_of_cations_from_the_top": {"coordination": [6.5, 6.5, 6.6, 6.7, 6.7, 6.6, 6.5, 6.5], "bond_A": [2.14, 2.135, 2.139, 2.14, 2.14, 2.139, 2.135, 2.14], "bader_charge_e": [2.7, 2.67, 2.67, 2.67, 2.67, 2.67, 2.67, 2.7]}, "spacings_between_them_A": [2.053, 2.002, 1.99, 2.002, 1.989, 2.002, 2.053], "their_changes_from_the_crystal's_percent": [3.6, 1.0, 0.4, 1.0, 0.4, 1.0, 3.6], "each_face's_anions_and_any_foreign_ones_inside": {"top": ["2 O on 3 cations at 2.10 Å, -1.30 e", "2 OH on 1 cation at 2.11 Å, -0.69 e", "1 OH on 2 cations at 2.15 Å, -0.68 e", "1 OH on 3 cations at 2.32 Å, -0.71 e", "1 OH2 on 1 cation at 2.29 Å, -0.02 e"], "bottom": ["2 O on 3 cations at 2.10 Å, -1.30 e", "2 OH on 1 cation at 2.11 Å, -0.69 e", "1 OH on 2 cations at 2.15 Å, -0.68 e", "1 OH on 3 cations at 2.32 Å, -0.71 e", "1 OH2 on 1 cation at 2.29 Å, -0.02 e"]}, "cell_A": [[5.234, 0.0, 0.0], [0.0, 6.76, 0.0], [0.0, 0.0, 33.5]], "fractional_positions": {"H": "0.7376 0.0732 0.7907; 0.3840 0.0659 0.7688; 0.3604 0.5450 0.7674; 0.2411 0.8632 0.7663; 0.6334 0.7454 0.7400; 0.3968 0.2882 0.7293; 0.8967 0.2228 0.2707; 0.1334 0.7656 0.2601; 0.7412 0.6480 0.2337; 0.8610 0.9658 0.2326; 0.8839 0.4452 0.2311; 0.2373 0.4381 0.2093", "O": "0.2078 0.0082 0.7694; 0.6854 0.1440 0.7671; 0.3193 0.6465 0.7483; 0.8110 0.7835 0.7344; 0.2632 0.2990 0.7093; 0.7901 0.3738 0.7058; 0.1729 0.8860 0.6861; 0.6738 0.0517 0.6741; 0.7429 0.6415 0.6513; 0.2560 0.5614 0.6474; 0.3189 0.1479 0.6247; 0.8223 0.3166 0.6133; 0.7561 0.9014 0.5924; 0.2440 0.8259 0.5867; 0.1782 0.4107 0.5643; 0.6767 0.5786 0.5551; 0.7447 0.1615 0.5327; 0.2579 0.0880 0.5268; 0.3274 0.6720 0.5042; 0.8275 0.8391 0.4958; 0.7579 0.4231 0.4732; 0.2448 0.3495 0.4673; 0.1765 0.9325 0.4449; 0.6783 0.1003 0.4357; 0.7441 0.6852 0.4132; 0.2563 0.6097 0.4076; 0.3226 0.1945 0.3866; 0.8193 0.3631 0.3754; 0.7562 0.9496 0.3526; 0.2431 0.8696 0.3487; 0.1740 0.4593 0.3259; 0.6730 0.6250 0.3139; 0.2902 0.1372 0.2941; 0.7632 0.2121 0.2907; 0.3111 0.7275 0.2656; 0.8196 0.8644 0.2517; 0.1852 0.3671 0.2329; 0.7077 0.5030 0.2306", "Zr": "0.9308 0.0854 0.7189; 0.0526 0.5966 0.7018; 0.5537 0.3438 0.6558; 0.4507 0.8604 0.6423; 0.9555 0.6072 0.5971; 0.0446 0.1205 0.5814; 0.5450 0.8672 0.5376; 0.4578 0.3831 0.5221; 0.9578 0.1280 0.4779; 0.0450 0.6439 0.4623; 0.5448 0.3907 0.4186; 0.4556 0.9039 0.4028; 0.9509 0.6506 0.3577; 0.0538 0.1673 0.3442; 0.5526 0.9144 0.2983; 0.4309 0.4256 0.2811"}}, "run_times": ["a crystal's r²SCAN+rVV10 relaxation in VASP, with steps from PET-MAD (12 atoms): 274 s on 16 vCPUs (AMD EPYC).", "a search of the faces with the learned potential PET-MAD, 5 runs (48 to 66 atoms): 136 to 496 s each on 16 vCPUs (AMD EPYC, Intel Xeon).", "a film's r²SCAN+rVV10 relaxation in VASP, with steps from PET-MAD, 5 runs (48 to 66 atoms): 608 to 1,374 s each on 16 vCPUs (AMD EPYC, Intel Xeon).", "relaxations with the learned potential PET-MAD, 3 runs (48 to 66 atoms): 34 to 42 s each on 8 vCPUs (AMD EPYC).", "a film's single points in VASP, in r²SCAN+rVV10, r²SCAN, PBEsol and the LDA, with Bader's charges by critic2, 2 runs (48 to 66 atoms): 662 to 865 s each on 16 vCPUs (AMD EPYC).", "a film's one-shot HSE06 single point in VASP, after one in r²SCAN+rVV10, 2 runs (48 to 66 atoms): 820 to 1,068 s each on 16 vCPUs (AMD EPYC).", "a crystal's single points in VASP, in r²SCAN+rVV10, r²SCAN, PBEsol and the LDA, with Bader's charges by critic2 (12 atoms): 153 s on 8 vCPUs (AMD EPYC).", "a crystal's one-shot HSE06 single point in VASP, after one in r²SCAN+rVV10, 2 runs (12 atoms): 177 to 197 s each on 8 vCPUs (AMD EPYC).", "a crystal's single points in VASP, in r²SCAN+rVV10, r²SCAN, PBEsol and the LDA, with Bader's charges by critic2 (12 atoms): 179 s on 16 vCPUs (AMD EPYC).", "a film's HSE06 single point in VASP, after one in r²SCAN+rVV10 (48 atoms): 4,230 s on 32 vCPUs (Intel Xeon).", "a crystal's HSE06 single point in VASP, after one in r²SCAN+rVV10 (12 atoms): 1,122 s on 16 vCPUs (AMD EPYC).", "a molecule's r²SCAN+rVV10 relaxation in VASP, and its single points in the other functionals (3 atoms): 457 s on 16 vCPUs (AMD EPYC)."]}